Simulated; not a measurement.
{"formula": "Rb2NpSnSe4", "space_group": "P2/m", "property": "orbital make-up of the electronic states", "method": {"name": "r²SCAN+rVV10, with Löwdin's projections of the states", "program": "our DFT code", "known_error": "In our tests on 61 crystals, our DFT code and VASP agreed within 0.05 eV on a centre and 1 point on a share nine times in ten, but another choice of orbitals often changes a share by 10 to 60% of itself, and typically moves a centre by 0.1 eV, or by 0.3 for an early metal's d and 0.7 for a metal's p."}, "notes": ["Our DFT code projects the states on free atoms' orbitals, made orthogonal by Löwdin's method, and our own script averages over energy, so counts and shares are approximate.", "A shell's centre is the mean energy of the middle 80% of its filled states, over all its element's atoms, and its marks are the means around their 10% and 90% points. Its count includes its share of the bonds, so a formally empty shell has one too.", "Energies are from the valence-band top, and states are counted down to −12 eV, or −17 for Rb 4p, Np 6d, Sn 5s, Sn 5p and Se 4p. A shell may have gaps between its marks, so its centre is a mean and needn't be a level. Weight in a distant band can pull a mark far out, and the centre too.", "In reality the 5f states of Np are much changed by spin–orbit coupling and by correlation, which are left out, so their figures are only a rough guide.", "The shares of the highest filled and the lowest empty state are means over any states that are degenerate with them. Those within 0.3 eV can differ, since a flatter band nearby can outweigh that state.", "The rest of the states lies in shells that aren't named, such as most elements' outer s, or in no orbital, as between the atoms. Most metals' empty p shells aren't projected on, so their neighbours' counts and shares take in part of that weight.", "The d shell of Np is wide enough to take in part of the neighbours' states, so its weight in the filled states can be too high.", "These states are calculated without spin–orbit coupling, which would split Rb 4p, Se 4p and Sn 5p.", "The remaining notes are on the crystal's structure and ground state.", "A partly filled 5f shell has several states in r²SCAN, and a calculation can end in one that is up to 0.1 eV per atom above the lowest, with another gap and another ranking of the magnetic orders.", "The ground state's moments on neptunium are the spins alone, without the orbital moments that spin–orbit coupling brings. The real moments on neptunium, and their order, may be quite different, or they may vanish.", "r²SCAN puts the filled 5f levels of neptunium too high and the empty ones too low, so the real gap may be much wider than r²SCAN's.", "r²SCAN+rVV10 can choose the wrong magnetic order, or give one to a crystal that really has none."], "structure": {"cell": {"a": 7.55, "b": 4.288, "c": 8.127, "beta": 107.08}, "sites": [["Rb", "1a", 0, 0, 0], ["Rb", "1e", 0.5, 0.5, 0], ["Np", "1f", 0, 0.5, 0.5], ["Sn", "1g", 0.5, 0, 0.5], ["Se", "2m", 0.2209, 0, 0.6959], ["Se", "2n", 0.2488, 0.5, 0.3031]], "relaxed_in": "r²SCAN+rVV10", "starting_structure": "a calculated one from the Alexandria database"}, "values": {"filled_shells": {"Rb 4p": {"electrons_per_atom": 6.0, "centre_eV": -11.4, "lower_mark_eV": -11.9, "upper_mark_eV": -11.1}, "Np 6d": {"electrons_per_atom": 2.2, "centre_eV": null, "lower_mark_eV": null, "upper_mark_eV": -1.3}, "Np 5f": {"electrons_per_atom": 4.0, "centre_eV": -1.31, "lower_mark_eV": -2.2, "upper_mark_eV": -0.7}, "Sn 5s": {"electrons_per_atom": 1.9, "centre_eV": -5.34, "lower_mark_eV": -8.1, "upper_mark_eV": -0.3}, "Sn 5p": {"electrons_per_atom": 1.7, "centre_eV": null, "lower_mark_eV": null, "upper_mark_eV": -2.1}, "Se 4p": {"electrons_per_atom": 4.7, "centre_eV": -2.39, "lower_mark_eV": -3.9, "upper_mark_eV": -1.2}}, "shares_within_0.3_eV_of_the_valence_band_top_percent": {"Se 4p": 47, "Np 5f": 22, "Sn 5s": 21, "Np 6d": 6, "Sn 5p": 1, "the rest": 4}, "shares_within_0.3_eV_of_the_conduction_band_bottom_percent": {"Np 5f": 78, "Se 4p": 15, "Np 6d": 2, "Sn 5s": 2, "Sn 5p": 1, "the rest": 3}, "shares_of_the_highest_filled_state_percent": {"Se 4p": 49, "Np 5f": 26, "Sn 5s": 21, "the rest": 4}, "shares_of_the_lowest_empty_state_percent": {"Np 5f": 78, "Se 4p": 12, "Np 6d": 4, "Sn 5s": 3, "Sn 5p": 1, "the rest": 2}}, "ground_state": {"method": "r²SCAN+rVV10", "program": "our DFT code", "energy_above_hull_meV_per_atom": 23, "magnetic_order": "antiferromagnetic"}, "notes_on_the_results": {"notes": ["Part of Np 6d lies far down, among the s bands, which pull its lower mark down to −12.7 eV, and can pull its centre too, which comes out at −4.12 eV, so neither is given as a value.", "Part of Sn 5p lies far down, among the s bands, which pull its lower mark down to −11.9 eV, and can pull its centre too, which comes out at −3.97 eV, so neither is given as a value.", "The highest energy at which Rb 4p holds most of the states is −10.91 eV, and the next band begins 3.90 eV above that."]}, "run_times": {"this_property": ["Our DFT code, r²SCAN+rVV10 single point with density of states (16 atoms, 84 k-points, 390-point k-mesh for the density of states, spin-polarised): 1.8 min on 16 vCPUs (Intel Xeon)."]}}